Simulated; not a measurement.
{"formula": "Li4RhPdCd2", "space_group": "P-4m2", "property": "electric field gradients and quadrupole couplings", "method": {"name": "r²SCAN", "program": "dft", "known_error": "In our tests on 74 crystals, 83 quadrupole couplings of various elements lay typically 10% from the measured ones, and within 25% four times in five, though small ones can be far off."}, "notes": ["The gradients are for atoms at rest. Vzz is the tensor's principal value of largest size. A coupling is the size of eQVzz/h, for the isotope's tabulated quadrupole moment Q (Stone, IAEA, INDC(NDS)-0833, 2021). A site's number counts its element's sites in the structure's order."], "caution": "Some of these results are doubtful; see the notes after them.", "values": {"sites": {"Li1": {"Vzz_1e21_V_per_m2": 0.07, "asymmetry": 0.0, "Vzz_axis": "along c", "isotope": "7Li", "quadrupole_coupling_size_MHz": 0.064, "highest_NQR_line_MHz": 0.032}, "Li2": {"Vzz_1e21_V_per_m2": -0.05, "asymmetry": 0.0, "Vzz_axis": "along c", "isotope": "7Li", "quadrupole_coupling_size_MHz": 0.044, "highest_NQR_line_MHz": 0.022}, "Li3": {"Vzz_1e21_V_per_m2": 0.03}, "Rh": {"Vzz_1e21_V_per_m2": -0.05, "asymmetry": 0.0}, "Pd": {"Vzz_1e21_V_per_m2": null}, "Cd": {"Vzz_1e21_V_per_m2": 2.54, "asymmetry": 0.76}}}, "structure": {"cell": {"a": 4.418, "c": 6.401}, "sites": [["Li", "1a", 0, 0, 0], ["Li", "1c", 0.5, 0.5, 0.5], ["Li", "2g", 0, 0.5, 0.2469], ["Rh", "1b", 0.5, 0.5, 0], ["Pd", "1d", 0, 0, 0.5], ["Cd", "2g", 0, 0.5, 0.7563]], "relaxed_in": "r²SCAN", "starting_structure": "a calculated one from the Open Quantum Materials Database"}, "ground_state": {"method": "r²SCAN", "program": "dft", "energy_above_hull_meV_per_atom": 3, "magnetic_order": "none"}, "notes_on_the_results": {"notes": ["In 10²¹ V/m², Vzz comes out as −0.09 (asymmetry 0.00) at Pd. That isn't given as a value, since it changes much with the k-points.", "At Rh and Cd, a coarser mesh of k-points may change the gradient by up to a quarter, or by 0.04 × 10²¹ V/m² where it is small.", "At Li3 the asymmetry comes out as 0.49, with Vzz at right angles to c, and 7Li's coupling and highest NQR line as 0.028 and 0.015 MHz. Only Vzz is given as a value, and it shows only that the gradient is near zero, since in a metal so small a one may be mostly the k-mesh's noise."]}, "run_times": {"this_property": ["r²SCAN single point with electric field gradients (8 atoms, 3,042 k-points): 18 s on 16 vCPUs (Intel Xeon).", "r²SCAN single point with electric field gradients (8 atoms, 1,400 k-points): 31 s on 4 vCPUs (Intel Xeon).", "Together these used 6.9 vCPU-minutes."]}}